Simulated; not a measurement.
{"formula": "RbBeScTe3", "space_group": "Cmcm", "property": "refractive index and optical absorption", "method": {"name": "r²SCAN+rVV10 by independent particles, moved to HSE06's gap, without excitons, local fields, phonons or spin–orbit coupling", "program": "dft", "known_error": "In our tests on 54 crystals with direct gaps over 1.2 eV, it missed the refractive index measured below the gap by 3% on average, while Abbe numbers were about a quarter too high, and absorption near the edge was often only half the measured."}, "notes": ["If p, d or f levels of Te form a band edge, spin–orbit coupling mixes them, which can brighten a weak or forbidden transition, though not one that parity forbids, and can shrink the spread between polarisations.", "The onsets share the error of HSE06's gap. In our tests on 150 semiconductors to which it gave 1 to 4 eV, HSE06 missed the measured gap by 0.3 eV on average, and was up to about 1 eV too narrow in ionic ones.", "The remaining notes are on the crystal's structure and ground state.", "Without spin–orbit coupling, a narrow gap in r²SCAN+rVV10 of a compound of Sb, Te, Hg or Tl can be too wide as well as too narrow.", "With spin–orbit coupling a gap in r²SCAN+rVV10 is usually too narrow, so it needn't be nearer the real one than the gap without."], "caution": "Some of these results are doubtful; see the notes after them.", "structure": {"cell": {"a": 4.143, "b": 16.012, "c": 11.071}, "sites": [["Rb", "4c", 0, 0.2566, 0.25], ["Be", "4c", 0, 0.5376, 0.25], ["Sc", "4a", 0, 0, 0], ["Te", "4c", 0, 0.943, 0.25], ["Te", "8f", 0, 0.3794, 0.5634]], "relaxed_in": "r²SCAN+rVV10", "starting_structure": "a calculated one from the Open Quantum Materials Database"}, "values": {"refractive_index_at_long_wavelengths": 2.62, "electronic_permittivity": 6.87, "refractive_index_at_589_nm": 3.02, "refractive_index_at_589_nm_by_polarisation": {"along a": 3.18, "along b": 2.69, "along c": 3.19}, "birefringence_at_long_wavelengths": 0.29, "birefringence_at_589_nm": 0.494, "abbe_number": null, "onset_of_direct_absorption_at_1_per_μm_eV": 1.73, "onset_above_band_gap_eV": 0.12, "onset_of_direct_absorption_at_10_per_μm_eV": 2.35, "direct_absorption_at_589_nm_per_μm": 4.1, "efficiency_of_an_ideal_solar_cell_0.5_μm_thick_by_direct_absorption_percent": 26.0}, "ground_state": {"method": "r²SCAN+rVV10", "program": "dft", "energy_above_hull_meV_per_atom": 6, "magnetic_order": "none"}, "notes_on_the_results": {"notes": ["Every transition is moved up by 0.48 eV, which makes the least direct gap 1.70 eV, as in HSE06. The band gap in HSE06 is 1.62 eV, and without phonons nothing is absorbed between the two.", "The transition across r²SCAN+rVV10's least direct gap, at Γ, is weak: its Kane energy 2|p|²/m is 0.47 eV, as a mean over polarisations (1.4 along a, 0.00 along b and 0.00 along c). The first transition at that point whose mean Kane energy is 1 eV or more lies 0.66 eV higher.", "Some polarisation reaches 1 per μm at 1.71 eV, and at 2.35 eV all of them do, a spread of 0.64 eV. By axis, it is first reached at 1.71 eV along a, 2.35 eV along b and 2.13 eV along c.", "Up to 9 eV, the mean ε₂, smoothed by 0.1 eV, has peaks of 7.1 at 4.2 eV and 9.8 at 6.6 eV.", "Light of 589 nm lies above the direct gap, so the index there is the real part of a complex one, which we haven't tested and which can change fast with the wavelength. The mean index rises by 0.0630 from 656 to 486 nm, for an Abbe number of 32.1, which doesn't count, since the crystal absorbs at or near those wavelengths.", "Sunlight (AM1.5G) offers 25.0 mA/cm² above the band gap of 1.62 eV, of which a film 500 nm thick on a mirror, with no reflection at its front, absorbs 21.6 by direct transitions. With only the radiative loss of a perfect absorber with that gap, a film's efficiency would be 26.0%.", "Spin–orbit coupling, which is left out, narrows the least direct gap by 0.23 eV, and may move the onsets by as much. The absorption at 589 nm could then be much stronger."]}, "run_times": {"this_property": ["HSE06 single point with band energies (12 atoms, 60 k-points, bands at 3 k-points): 34 s on 16 vCPUs (Intel Xeon).", "r²SCAN+rVV10 single point with independent-particle optics (12 atoms, 81 k-points, 145 bands, k·p interpolation between the k-points): 1.8 min on 4 vCPUs (Intel Xeon).", "r²SCAN+rVV10 single point with independent-particle optics (12 atoms, 81 k-points, 1 k-point for the optics, 30 empty bands): 44 s on 4 vCPUs (Intel Xeon).", "Together these used 19 vCPU-minutes."]}}